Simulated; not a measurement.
{"formula": "LaPt2Ga5", "space_group": "Immm", "property": "orbital make-up of the electronic states", "method": {"name": "r²SCAN, with Löwdin's projections of the states", "program": "our DFT code", "known_error": "In our tests on 61 crystals, our DFT code and VASP agreed within 0.05 eV on a centre and 1 point on a share nine times in ten, but another choice of orbitals often changes a share by 10 to 60% of itself, and typically moves a centre by 0.1 eV, or by 0.3 for an early metal's d and 0.7 for a metal's p."}, "notes": ["Our DFT code projects the states on free atoms' orbitals, made orthogonal by Löwdin's method, and our own script averages over energy, so counts and shares are approximate.", "A shell's centre is the mean energy of the middle 80% of its filled states, over all its element's atoms, and its marks are the means around their 10% and 90% points. Its count includes its share of the bonds, so a formally empty shell has one too.", "Energies are from the Fermi level, and states are counted down to −12 eV, or −17 for La 5d, Ga 4s and Ga 4p. A shell may have gaps between its marks, so its centre is a mean and needn't be a level. Weight in a distant band can pull a mark far out, and the centre too.", "Densities of states are of both spins, and are converged to about 5%, except beside narrow peaks and in dips. Those at the Fermi level are averaged over about 0.1 eV, so beside a steep edge they take in its tail.", "The rest of the states lies in shells that aren't named, such as most elements' outer s, or in no orbital, as between the atoms. Most metals' empty p shells aren't projected on, so their neighbours' counts and shares take in part of that weight.", "The d shell of La is wide enough to take in part of the neighbours' states, so its weight in the filled states and at the Fermi level can be too high.", "The f shell of La is empty in the free atom, so its count is mixed in from other states, and its weight in the filled states and at the Fermi level depends much on the projection.", "These states are calculated without spin–orbit coupling, which would split Pt 5d."], "structure": {"cell": {"a": 4.159, "b": 7.187, "c": 9.969}, "sites": [["La", "2a", 0, 0, 0], ["Pt", "4j", 0.5, 0, 0.2598], ["Ga", "2d", 0.5, 0, 0.5], ["Ga", "8l", 0, 0.1914, 0.3546]], "relaxed_in": "r²SCAN", "starting_structure": "a calculated one, made by putting other elements into a structure from the Materials Project or the Crystallography Open Database and relaxing it with the learned potential PET-OMat"}, "values": {"filled_shells": {"La 5d": {"electrons_per_atom": 2.0, "centre_eV": -2.92, "lower_mark_eV": -7.3, "upper_mark_eV": -0.6}, "La 4f": {"electrons_per_atom": 0.2, "centre_eV": -1.62, "lower_mark_eV": -5.0, "upper_mark_eV": -0.2}, "Pt 5d": {"electrons_per_atom": 8.9, "centre_eV": -4.25, "lower_mark_eV": -6.0, "upper_mark_eV": -2.3}, "Ga 4s": {"electrons_per_atom": 1.1, "centre_eV": -6.94, "lower_mark_eV": -10.4, "upper_mark_eV": -2.1}, "Ga 4p": {"electrons_per_atom": 2.1, "centre_eV": -4.05, "lower_mark_eV": -8.8, "upper_mark_eV": -0.9}}, "states_at_the_fermi_level_per_eV_per_atom": 0.28, "mean_states_per_eV_per_atom_in_ranges_from_the_fermi_level": {"−1.5 to 0 eV": 0.35, "−0.3 to 0 eV": 0.26, "0 to 0.3 eV": 0.29, "0 to 1.5 eV": 0.35}, "shares_at_the_fermi_level_percent": {"Ga 4p": 45, "La 5d": 17, "Pt 5d": 16, "Ga 4s": 9, "La 4f": 6, "the rest": 7}, "states_at_the_fermi_level_per_eV_per_atom_of_its_element": {"La 5d": 0.37, "La 4f": 0.13, "Pt 5d": 0.17, "Ga 4s": 0.041, "Ga 4p": 0.2}}, "ground_state": {"method": "r²SCAN", "program": "our DFT code", "energy_above_hull_meV_per_atom": 47, "magnetic_order": "none"}, "notes_on_the_results": {"notes": ["Within 1.5 eV of the Fermi level the density of states, per eV and atom and averaged over about 0.1 eV, is highest (0.65) at the upper end of that range. Within 1.5 eV of the Fermi level it is lowest (0.26) at −0.25 eV."]}, "run_times": {"this_property": ["Our DFT code, r²SCAN single point with density of states (8 atoms, 10×10×10 k-mesh, 18×18×18 k-mesh for the density of states): 43 s on 16 vCPUs (AMD EPYC)."]}}